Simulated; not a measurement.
{"formula": "Lu2Ge2O7", "space_group": "P-1", "property": "point defect", "of": {"defect": "Lu vacancy", "site": ["Lu", "2i", 0.2313, 0.4462, 0.2434]}, "method": {"name": "r²SCAN supercell at one k-point, searched from several starting structures in PBEsol, corrected for its size, and set against HSE06's band edges", "program": "VASP 6.6.1, with our DFT code for the band edges and the permittivity, and pydefect 0.10.1 for the correction", "known_error": "This sort of defect wasn't checked systematically, but donors' levels deeper than 0.1 eV were 0.4 eV from measured ones on average, and anion vacancies' 0.6 eV, and localised holes were up to 0.8 eV too deep; formation energies were 0.5 eV off for Schottky and Frenkel pairs, nearly all in halides, and a like calculation of neutral oxygen vacancies was 0.8 eV off."}, "notes": ["The remaining notes are on the crystal's structure and ground state.", "The gap in r²SCAN is typically 20 to 30% too narrow, by our tests."], "caution": "Some of these results are doubtful; see the notes after them.", "values": {"host_band_gap_eV": 5.3, "stable_charges": [3, 2, 1, 0, -1, -2, -3], "further_charges_may_be_stable": true, "transition_levels": [{"charges": "+3/+2", "above_valence_band_eV": 0.24, "below_conduction_band_eV": 5.07}, {"charges": "+2/+1", "above_valence_band_eV": 0.71, "below_conduction_band_eV": 4.59}, {"charges": "+1/0", "above_valence_band_eV": 1.14, "below_conduction_band_eV": 4.16}, {"charges": "0/-1", "above_valence_band_eV": 1.33, "below_conduction_band_eV": 3.97}, {"charges": "-1/-2", "above_valence_band_eV": null, "below_conduction_band_eV": null}, {"charges": "-2/-3", "above_valence_band_eV": 2.49, "below_conduction_band_eV": 2.81, "kind": "hole localised at the defect"}], "formation_energy_with_fermi_level_at_valence_band_top_eV": {"+3": 3.25, "+2": 3.49, "+1": 4.2, "0": 5.34, "-1": 6.68, "-2": 8.01, "-3": 10.5}, "formation_energy_with_fermi_level_in_mid_gap_eV": 2.54, "growth_for_these_energies": {"favours_the_defect": "most", "chemical_potentials_from_elements_at_0_K_eV": {"Lu": -8.27}, "in_equilibrium_with": ["the phases into which the crystal would decompose, in its place", "O₂ gas at 1000 K and 1 bar", "solid GeO₂ from the Materials Project", "solid Lu₆Ge₄O₁₇ from the Materials Project"]}, "opposite_growth": {"chemical_potentials_from_elements_at_0_K_eV": {"Lu": -5.83}, "in_equilibrium_with": ["the phases into which the crystal would decompose, in its place", "elemental Ge", "solid GeO₂ from the Materials Project", "solid Lu₆Ge₄O₁₇ from the Materials Project"], "adds_to_formation_energy_eV": 2.44}, "unpaired_electrons": {"+3": 0, "+2": 1, "+1": 0, "0": 1, "-1": 2, "-2": 1, "-3": 0}, "capture_of_a_carrier": {"charge_before": -2, "captures": "electron", "zero_phonon_line_eV": 2.81, "relaxation_energy_eV": 1.19, "mean_phonon_energy_meV": 55, "huang_rhys_factor": 21.6, "classical_barrier_to_nonradiative_capture_eV": 0.56, "emission_peak_if_radiative_eV": 1.63, "emission_width_at_300_K_eV": 0.68}}, "structure": {"cell": {"a": 6.583, "b": 6.795, "c": 6.824, "alpha": 83.87, "beta": 63.16, "gamma": 82.19}, "sites": [["Lu", "2i", 0.2313, 0.4462, 0.2434], ["Lu", "2i", 0.2447, 0.8444, 0.8366], ["Ge", "2i", 0.2302, 0.9387, 0.3514], ["Ge", "2i", 0.298, 0.3336, 0.7299], ["O", "2i", 0.0385, 0.9008, 0.6403], ["O", "2i", 0.1369, 0.1613, 0.9271], ["O", "2i", 0.1435, 0.4632, 0.5959], ["O", "2i", 0.2555, 0.7657, 0.1692], ["O", "2i", 0.3516, 0.5114, 0.87], ["O", "2i", 0.3921, 0.1442, 0.2453], ["O", "2i", 0.4481, 0.7937, 0.4518]], "relaxed_in": "r²SCAN", "starting_structure": "a calculated one from the Open Quantum Materials Database"}, "ground_state": {"method": "r²SCAN", "program": "our DFT code", "energy_above_hull_meV_per_atom": 46, "magnetic_order": "none"}, "notes_on_the_results": {"notes": ["Charges from +3 to −3 were calculated, in a supercell of 88 atoms whose images lie 9.9 Å apart. There, at one mean-value k-point, away from Γ, VASP relaxed 52 defect structures with PBEsol, and then, with r²SCAN, the best at each charge that the defect held. A relaxation stops, often at its first step in the second functional, once it is predicted to gain under 4 meV more in the first or 8 meV in the second, and that gain is counted. One that runs out of steps may have up to 50 meV left. The size correction (after Kumagai and Oba) uses a static permittivity of 11.0 to 14.9 by axis. Of two sites it is on the one that is lowest at a charge of −3, by 0.59 eV in PBEsol. Its other charges were started only there, and on another site its levels may differ.", "Aligned by the mean electrostatic potential, HSE06's valence-band top lies 0.82 eV below r²SCAN's, and its conduction-band bottom 0.33 eV above r²SCAN's, whose gap is 4.15 eV with the supercell's settings. Unless it is said below, a deep level stays put while those edges move, so its depth changes by that edge's shift.", "The level (−1/−2) isn't settled, since if the localised hole comes out too deep, it comes out too near the valence band. The crossing (−1/−3) doesn't depend on that, and lies 1.91 eV above the valence-band top. At the level (−2/−3) the hole is localised on a single O (one with 1 Ge and 1 Lu neighbours). Its energy is taken from the orbital that it empties, in the distorted cell with that orbital filled, since r²SCAN would spread it out, and moves with the valence-band top from r²SCAN to HSE06.", "At a charge of −3, one O atom nearby moves 1.0 Å away from the site, and then has 1 Ge at 1.75 Å and 2 Lu at 2.11 to 2.45 Å. At a charge of −1, with two unpaired electrons and 73% of the atoms' spin on two O, its 6 nearest O (at first 2.18 to 2.54 Å away) move by up to 0.9 Å outwards. At a charge of 0, with one unpaired electron and 90% of the atoms' spin on two O, one O atom nearby moves 3.4 Å, into the empty site, and then has 1 O at 1.33 Å. At a charge of +1, one O atom nearby moves 2.7 Å, into the empty site, and then has 2 O at 1.41 to 1.57 Å. At a charge of +2, with one unpaired electron and 86% of the atoms' spin on two O, one O atom nearby moves 2.7 Å, into the empty site, and then has 2 O at 1.29 to 1.45 Å. At a charge of −2 the defect has the localised hole. 80% of its orbital is on one O, with 7% on another O nearby. The first O's bond to Ge, of 1.72 Å, lengthens by 0.09 Å, and its bond to Lu, of 2.09 Å, lengthens by 0.19 Å.", "These energies put the crystal 5 meV per atom above its competing phases of other formulas, which is within the functional's error, so it is taken as level with them, which narrows the chemical potentials' range or fixes them.", "At a charge of −2 the defect can capture an electron from the conduction-band bottom, which frees 2.81 eV. The atoms then move, by 3.4 amu^½ Å in mass-weighted distance, and give 1.19 eV to phonons, so the emission peaks at 1.63 eV. Of that relaxation, 0.32 eV is the correction for the cell's size, mostly for the ions' polarisation beyond it. The motion and its forces are only those within the cell. By the forces that set off that motion, the phonons' mean energy is 55 meV, and so the Huang–Rhys factor is 22. That makes the band 0.60 eV wide at half its height in the cold, and 0.68 eV at 300 K. The two states' parabolas cross 0.56 eV up, which is the classical barrier to capture without light. Any error in HSE06's gap passes into these energies. Stiff modes rule the phonons' mean energy, so the Huang–Rhys factor is a lower bound. In our tests in GaN, this method's emission peaks were 0.15 to 0.9 eV too low.", "At a charge of +1 and −1 at least one starting structure didn't settle, or rearranged the whole cell, and is left out. At a charge of −1 or above, the vacancy's holes can bond the anions around it in many ways. So further starting structures brought those anions together, or moved one towards the empty site. The most promising new structures, if any, were also relaxed in r²SCAN, and count where it finds them clearly lower. A still lower one isn't ruled out. That near the valence-band top, and at so high a charge, (+3/+2) may not lie in the gap at all, given the error of the correction for the cell's size.", "With the Fermi level at the valence-band top, Ge on Lu's site and a distant vacancy of Ge together cost 2.5 eV less, so there this vacancy may turn into such a pair. By this method a hole also traps itself in the perfect crystal, by 0.93 eV, so no more than the rest of its depth binds it to the defect.", "These numbers aren't settled, and are only for information. Counted from the valence-band top, the runs put the level (−1/−2) at 1.33 eV.", "O₂ is taken as no richer than at 1000 K and 1 bar, and all else is at 0 K. With the Fermi level less than 1.80 eV below the conduction-band bottom its energy is below zero, so it would form until it had pushed the Fermi level back.", "The size correction reaches 1.9 eV, so the energy at a charge of −3 is less sure. The level (+3/+2) lies inside r²SCAN's own valence band, and would leave the gap if it moved with that edge to HSE06's. The level (+2/+1) lies inside r²SCAN's own valence band, and would leave the gap if it moved with that edge to HSE06's. By this method, the last hole at a charge of +3 and +2 is bound hardly more deeply, if at all, than one that traps itself in the perfect crystal, which gains 0.93 eV with its self-interaction avoided. So it may belong or pass to the host, and those charges may not be stable. The charges 0 and −1 are stable by 0.09 eV at most, which is within this method's error, so they may not all be stable. Its structure at a charge of +3 isn't described here, and may differ by bonds that are broken or made. Each charge's spin was chosen at a k-point that splits degenerate levels, and in PBEsol unless another came close there, so a higher one may be the true one. Only the nearest neighbours are listed, so longer bonds may be left out. HSE06 often makes so wide a gap too narrow, by a few tenths of an eV or, in the widest, by over 2 eV, so levels may lie further from one edge or both than is given, and one just inside the true gap may be missed. The edges' error also passes into the formation energies of charged states, and of those with a shallow or localised carrier.", "The remaining notes are on the crystal's structure and ground state.", "The crystal's relaxation began in space group P1 with 22 atoms in the primitive cell, and ended within 0.03 Å of the higher symmetry of space group P-1.", "The crystal lies 46 meV per atom above another structure of this formula, one built by analogy with a form of Ho₂Ge₂O₇, in space group Fd-3m.", "Another structure of this formula, a measured one (COD 1563634) in space group P4_12_12, lies 28 meV per atom below the crystal."]}, "run_times": {"this_property": ["Our DFT code, r²SCAN single point (22 atoms, 36 k-points): 20 s on 4 vCPUs (AMD EPYC).", "Our DFT code, r²SCAN single point (22 atoms, 180 k-points): 25 s on 16 vCPUs (AMD EPYC).", "Our DFT code, HSE06 single point with band energies (22 atoms, 3×3×3 k-mesh, bands at 1 k-point): 1.9 min on 16 vCPUs (AMD EPYC).", "Our DFT code, r²SCAN single point with band energies (22 atoms, 80 k-points, bands at 4 k-points): 16 s on 16 vCPUs (AMD EPYC).", "Our DFT code, r²SCAN DFPT Γ-point phonons, permittivity and Born charges with their ground state (22 atoms, 36 k-points, further k-points of its own for the field's response): 54 s on 16 vCPUs (AMD EPYC).", "pydefect, finite-size charge corrections, 67 runs: 1 to 4 s each on 4 vCPUs, summing to 2.2 min.", "Its runs, timed or not, include those on the perfect crystal, and any on an element, but not those behind its hull of competing phases."]}}